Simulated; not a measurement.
{"formula": "Pb2Cu(PO4)2", "space_group": "C2/m", "property": "effective masses", "method": {"name": "r²SCAN without spin–orbit coupling or phonons, as the bare bands' conductivity masses, averaged over each edge's carriers at 300 K", "program": "The DFT code and BoltzTraP2 26.3.1"}, "notes": ["A carrier's mass is the harmonic mean over directions.", "The distance to the next band is the least at one k-point, among the states within 0.1 eV of the edge.", "The masses are averaged over magnetic domains.", "The moments are held in their order, which a real crystal may have lost at 300 K. Another order, even of nearly the same energy, can halve or double a heavy mass.", "Values are capped at 50 mₑ. A heavier mass is only rough, and the interpolation's noise can make it far too light.", "The remaining notes are on the crystal's structure and ground state.", "r²SCAN binds monovalent Cu in oxides too weakly against divalent Cu and the metal, by about 0.1 eV for each Cu atom in our test against measurement. So it makes Cu₂O unstable against CuO and Cu, though the real one is stable.", "r²SCAN can choose the wrong magnetic order, or give one to a crystal that really has none."], "caution": "Some of these results are doubtful; see the notes after them.", "values": {"electron_mass_mₑ": 11, "electron_masses_by_direction_mₑ": {"along b": 5.1, "at 3° from a": 16, "at 3° from the normal to the ab plane": "over 50"}, "electron_density_of_states_mass_mₑ": 9.7, "effective_density_of_conduction_states_at_300_K_per_cm3": 7.6e+20, "distance_to_the_next_conduction_band_of_its_spin_eV": 2.33, "hole_mass_mₑ": 8.3, "hole_masses_by_direction_mₑ": {"along b": 5.4, "along a": 5.9, "normal to the ab plane": "over 50"}, "hole_density_of_states_mass_mₑ": 8.7, "effective_density_of_valence_states_at_300_K_per_cm3": 6.4e+20, "distance_to_the_next_valence_band_of_its_spin_eV": 0.27}, "structure": {"cell": {"a": 11.629, "b": 5.111, "c": 6.68, "beta": 105.46}, "sites": [["Pb", "4i", 0.3342, 0, 0.2882], ["Cu", "2a", 0, 0, 0], ["P", "4i", 0.3586, 0, 0.7957], ["O", "4i", 0.2307, 0, 0.6534], ["O", "4i", 0.4484, 0, 0.6645], ["O", "8j", 0.1257, 0.2564, 0.0598]], "relaxed_in": "r²SCAN", "starting_structure": "a calculated one, made by putting other elements into a structure from the Materials Project or the Crystallography Open Database and relaxing it with the learned potential PET-OMat"}, "ground_state": {"method": "r²SCAN", "program": "dft", "energy_above_hull_meV_per_atom": 1, "magnetic_order": "antiferromagnetic"}, "notes_on_the_results": {"notes": ["Electrons: 5.11 mₑ along b, 16.5 at 3° from a and 190 at 3° from the normal to the ab plane, with a harmonic mean of 11.5. Their density-of-states mass, with all bands and valleys, is 9.68 mₑ. At the edge's own wavevector, the next band of its spin lies 3.14 eV higher. Among the states within 0.1 eV of the edge, that vertical distance falls to about 2.33 eV.", "Holes: 5.40 mₑ along b, 5.92 along a and 170 normal to the ab plane, with a harmonic mean of 8.33. Their density-of-states mass, with all bands and valleys, is 8.67 mₑ. At the edge's own wavevector, the next band of its spin lies 0.54 eV lower. Among the states within 0.1 eV of the edge, that vertical distance falls to about 0.27 eV.", "The gap of these bands, 1.89 eV, is well under HSE06's, 4.02, but HSE06 can overstate the gaps of such compounds, so either may be the nearer.", "The magnetic cell is twice as large as the crystal's primitive cell. That folds the bands, so the next band can be the same one, brought from another wavevector.", "The remaining notes are on the crystal's structure and ground state.", "Without a U, the gap in r²SCAN of a compound with moments on an open d shell can be several times too narrow."], "on_the_method": {"known_error": "We have no test on magnets or on bands as narrow as its electrons' and holes', whose masses depend strongly on the functional, and whose real carriers often hop as small polarons."}}, "run_times": {"this_property": ["r²SCAN single point with band energies, 4 runs (26 atoms, 120 k-points, spin-polarised): from 47 s (bands at 82 k-points) to 1.9 min (bands at 320 k-points) on 16 vCPUs, summing to 5.5 min.", "BoltzTraP2, band interpolation and Boltzmann transport (26 atoms, 6 bands, 336 irreducible k-points): 4 s on 4 vCPUs (AMD EPYC).", "Together these used 89 vCPU-minutes."]}}